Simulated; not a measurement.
{"formula": "SrScRh2", "space_group": "P4/mmm", "property": "relaxed structure and formation energy", "method": {"name": "r²SCAN", "program": "dft", "known_error": "On alloys and other crystals with few anions or none in our tests, it missed measured formation enthalpies by 0.05 eV per atom and volumes by 1.5% on average. Its competing phases and elements may have used any of our builds. Put on one zero, their energies agreed within 0.13 meV per atom in nine of ten, but about one magnetic run in fifty ended in another state."}, "notes": ["A learned potential took the relaxation's first steps, and DFT finished it. No distortion of lower symmetry was looked for, except any that an order of spins or orbitals brings, so the crystal may be unstable against one.", "The hull is built from a list of measured and predicted phases of these elements, in the same method. Most of those were relaxed by a learned potential and then loosely by DFT, which in a few left the potential's cell as it was.", "In our tests the cohesive energies of 22 transition metals missed by 0.4 eV per atom on average, and a compound carries its elements' errors in proportion.", "The states at the Fermi level are averaged over about 0.1 eV.", "The formation energy is relative to fcc Sr (ferromagnetic in r²SCAN, unlike the real metal; the moments lower that metal by about 8 meV per Sr atom), hcp Sc (ferromagnetic in r²SCAN, unlike the real metal; the moments lower that metal by about 40 meV per Sc atom) and fcc Rh.", "Our list of phases has no other structure of this formula, so none was compared."], "structure": {"cell": {"a": 3.294, "c": 7.201}, "sites": [["Sr", "1a", 0, 0, 0], ["Sc", "1b", 0, 0, 0.5], ["Rh", "2h", 0.5, 0.5, 0.295]], "relaxed_in": "r²SCAN", "before_relaxation": {"source": "a calculated one from the Alexandria database", "space_group": "P4/mmm", "cell": {"a": 3.318, "c": 7.244}, "sites": [["Sr", "1a", 0, 0, 0], ["Sc", "1b", 0, 0, 0.5], ["Rh", "2h", 0.5, 0.5, 0.2943]]}}, "values": {"formation_energy_eV_per_atom": -0.559, "energy_above_hull_meV_per_atom": 99, "cohesive_energy_eV_per_atom": 4.74, "band_gap_eV": 0.0, "states_at_fermi_level_per_eV_per_atom": 0.45, "unenhanced_sommerfeld_coefficient_mJ_per_K2_per_mol_of_atoms": 1.05, "density_g_per_cm3": 7.19, "volume_Å3_per_atom": 19.54, "magnetic_order": "none", "dimensions_of_bonding": 3, "is_polar": false, "nearest_neighbours_Å": {"Sc–Rh": 2.76, "Sr–Rh": 3.15}, "neighbours": {"Sr": "8 Rh at 3.15 Å and 4 Sr at 3.29 Å", "Sc": "8 Rh at 2.76 Å and 4 Sc at 3.29 Å", "Rh": "4 Sc at 2.76 Å, 5 Rh (1 at 2.95 and 4 at 3.29 Å) and 4 Sr at 3.15 Å"}, "shortest_distances_of_other_pairs_Å": {"Sr–Sc": 3.6}, "lowest_mixture_of_other_formulas": [{"formula": "ScRh", "space_group": "Pm-3m", "share_of_atoms": 0.5, "formation_energy_eV_per_atom": -1.075, "structure_is_from": "the Materials Project"}, {"formula": "SrRh2", "space_group": "Fd-3m", "share_of_atoms": 0.281, "formation_energy_eV_per_atom": -0.278, "structure_is_from": "the Materials Project"}, {"formula": "Sr5Rh2", "space_group": "C2/c", "share_of_atoms": 0.219, "formation_energy_eV_per_atom": -0.195, "structure_is_from": "Alexandria"}], "energy_above_that_mixture_meV_per_atom": 99}, "notes_on_the_results": {"notes": ["No lower state came from starting with parallel spins."]}, "run_times": {"relaxation_and_ground_state": ["The learned potential PET-MAD, first guess at the structure, which DFT may not use (4 atoms): 9 s on 4 vCPUs (AMD EPYC).", "r²SCAN single point, 4 runs (4 atoms): from 7 s (384 k-points, light settings) to 11 s (384 k-points, spin-polarised, light settings) on 4 vCPUs (Intel Xeon), summing to 38 s.", "r²SCAN relaxation (4 atoms, 486 k-points, 5 steps): 15 s on 4 vCPUs (Intel Xeon).", "r²SCAN relaxation (4 atoms, 2,700 k-points, 6 steps): 7 s on 16 vCPUs (AMD EPYC).", "r²SCAN single point with band energies (4 atoms, 576 k-points, bands at 270 k-points): 11 s on 4 vCPUs (Intel Xeon).", "Together these used 6.7 vCPU-minutes."]}}